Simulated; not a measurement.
{"property": "capture of carriers at a defect's level", "host": "wurtzite AlN", "formula": "AlN", "space_group": "P6_3mc", "defect": "Y on a site of Al next to an interstitial N", "symbol": "Y_Al–N_i", "level": "(+2/+1)", "method": "Every value is calculated by DFT, and not measured, in our plane-wave PAW DFT code. Each is under its method's name: the screened hybrid HSE06; DD-r²SCAN, which is r²SCAN with a share of 1/ε∞ = 0.236 of unscreened exact exchange; the middle-range hybrid HISS; or plain r²SCAN, whose gap is too narrow. The cell has 160 sites, on r²SCAN's lattice, with one mean-value k-point and smooth cutoffs centred on 480 eV (HSE06 and HISS) and 510 eV (DD-r²SCAN and r²SCAN). Each charge's start came from a search of many sites, shapes and spins in r²SCAN and HSE06, on an earlier build. HSE06 relaxed those starts. To find two states that a downhill path joins, one charge's structure is then given the other charge and relaxed. Each method relaxed both states at those spins, and followed each along the line through the minima, with closed shells kept unpolarised. Lower electronic states were searched for at both minima's structures, and not at the other points. The points take a looser SCF tolerance than the default, which moved a test's energy by under 0.2 meV. Where the carrier leaves its orbital on the defect, the difference of the two curves is extended as a straight line. Levels have Kumagai and Oba's correction (Phys. Rev. B 89, 195205), and count from that method's own band edges. The ions beyond the cell are added, as a second vibration that a point charge displaces, to the relaxation energies, Huang–Rhys factors, light, barriers and cross-sections. Cross-sections follow Alkauskas, Yan and Van de Walle (Phys. Rev. B 90, 075202), on each method's anharmonic curves. All take HSE06's electron–phonon coupling with the bands within 26 meV of the edge, uncorrected for the cell's charge, and a point charge's Sommerfeld factor at HSE06's harmonic mean mass. That analysis is by our own code. There is no spin–orbit coupling, dispersion term, vibrational entropy or narrowing of the gap by vibrations.", "lab_check": {"result": "This kind missed most of the marks that were set before it was compared with measurements. Only its levels passed. The figures are HSE06's, mostly for Si, Ge and GaN, and no gate oxide or silicon nitride was checked.", "levels": "Passed in HSE06 and DD-r²SCAN, and missed in the other two. 55 of 57 were found, and missed by 0.13 eV on average (10% of the gap), and by up to 0.67. DD-r²SCAN's missed by 0.13, HISS's by 0.18 and r²SCAN's by 0.28. Differences within a host missed by 0.14 eV, which is 90% of their mean size, though those over 0.2 eV had the right sign in 93% of pairs. The only three in oxides (Ga₂O₃ and ZnO) were all about 0.4 eV too shallow (34 to 71% of their depth). HSE06's gaps of GaN and AlN are 8% too narrow, and the other hybrids' 5 to 16% too wide. Oxides' gaps may be further off.", "relaxation_energies": "Missed. 20 were too large by 0.17 eV on average (53% of the measured mean), as an offset and not a factor, and the other hybrids' were larger still. In GaN about 0.07 eV of that comes from how the measured ones are defined. Changes within a host were good to 28%, and those over 0.1 eV had the right sign in 96% of pairs. Ten phonon energies were 37% too low, largely as they leave out the ions beyond the cell.", "light": "Missed. All 16 energies were too low, by 0.45 eV on average (17%; DD-r²SCAN's missed by 12% and HISS's by 11%) and by up to 1.3 in ZnO, though changes over 0.2 eV within a host all had the right sign. Ten widths in GaN were within 11% on average, but their order was unreliable.", "cross_sections": "Missed badly. 30 of 44 got a value. The 16 that release under three times their relaxation energy were off by a median factor of 10, and by up to 10⁵. The other 14 were off by a median factor of about 6,000, and by up to 10¹⁰ or more, nearly all too low, as were all 7 at attractive centres.", "barriers": "Missed. The cross-sections' own had a value for only 11, which missed by 0.02 eV on average, or as much as their size. Of the 16 classical barriers on the curves, 8 were under 0.1 eV, and the rest were 0.12 to 2.3 eV. So a high barrier or a small cross-section here doesn't show that the real capture is slow."}, "known_error": "A random sample, of 69 levels of 25 defects, was repeated in HSE06 in a cell about twice as large, at one k-point. In gaps over 2 eV the levels moved by 0.3% of the gap on average, the relaxation energies by 1.5% of their mean and the barriers by 5% of theirs. In narrower gaps those were 1.3%, 7% and 27%, the last mostly in a few cases. Cross-sections typically moved under twofold, but at worst by over 10⁵ (in Ge). By the later, fuller set of those repeats, about one in nine distances between the minima, and one in seven Huang–Rhys factors, moved by 10% or more. Searching 26 crossings in all coordinates changed their barriers by about 20% of their mean, and lowered 5 by over 0.1 eV. In a small cell, VASP's HSE06 repeated 172 sums of the two relaxation energies to 0.3% of their mean in the wider gaps, and to 0.5% in the narrower. In one more it ended in another electronic state, and was 55% higher. A barrier that rests on an extended curve is rough. Searching 61 defects again, with three times the random moves, found a lower state at 7 of their 183 stable charges (4%).", "definitions": "Q is the mass-weighted distance along the straight line from the higher charge's minimum (x = 0) to the lower's (x = 1). A charge's relaxation energy is its energy at the other's structure above its own minimum. Its phonon energy is from the cell's curvature along Q about that minimum, and its Huang–Rhys factor counts the phonons in its relaxation. A barrier on the curves is the least classical energy at which the two states meet, with the carrier at its band's edge. Tunnelling or a crossing off the line can make a real activation energy far lower, and a repulsive centre's field adds to it. Marcus's is (released − λ)²/4λ, for the mean relaxation energy λ, where the two are within twofold. A capture is inverted if it releases more than the final charge's relaxation energy. Light's energies are vertical ones, between the level and that band's edge. They're given where they lie in the gap and both charges keep the carrier on the defect, and don't show that it glows. A width is at half height, for a Gaussian. It takes one vibration along the line for all those in the cell, and so is narrower than they would give wherever soft and stiff ones both take part. A cross-section is for direct capture by many phonons alone, into one final structure, and is the coefficient over √(3kT/m), with the density-of-states mass. It leaves out capture through excited or hydrogen-like states, other vibrations, Auger capture and light, so a real one can be far larger. The carrier is taken to be in its band, though many oxides trap holes by themselves. A host's atom between the sites, with an empty site beside it, has sometimes just swung aside by about 1 Å, with its bonds whole. A small v is a vacancy.", "notes_with_values_in_HSE06_unless_they_name_another_method": ["Some of these results are doubtful; see the notes after them."], "band_gap_eV": {"HSE06": 5.59, "DD-r²SCAN": 6.65, "HISS": 6.62, "r²SCAN": 4.91}, "level_above_valence_band_eV": {"HSE06": 0.36, "DD-r²SCAN": 0.65, "HISS": 0.64, "r²SCAN": -0.16}, "distance_between_the_minima_u½Å": {"HSE06": 2.39, "DD-r²SCAN": 2.43, "HISS": 2.55, "r²SCAN": 2.29}, "longest_move_of_an_atom_Å": {"HSE06": 0.26, "DD-r²SCAN": 0.3, "HISS": 0.32, "r²SCAN": 0.42}, "part_of_each_relaxation_energy_from_ions_beyond_the_cell_eV": 0.2, "states": [{"charge": 2, "net_spin_μB": 1, "structure_in_HSE06": "One Y lies 0.47 Å from a 4-fold site of Al, with 6 N at 2.12 to 2.46 Å. One N lies 0.59 Å from a 4-fold site of N, with 1 N at 1.17 Å, 1 Al at 1.90 Å and 1 Y at 2.39 Å. Those two atoms are 2.39 Å apart. Of the host's other atoms, these have drawn apart: Al–N from 1.89 to 2.89 Å.", "relaxation_energy_eV": {"HSE06": 0.94, "DD-r²SCAN": 0.96, "HISS": 1.14, "r²SCAN": 0.57}, "phonon_energy_meV": {"HSE06": 33, "DD-r²SCAN": 30, "HISS": 32, "r²SCAN": 34}, "Huang_Rhys_factor": {"HSE06": 24.0, "DD-r²SCAN": 27.0, "HISS": 31.0, "r²SCAN": 13.0}}, {"charge": 1, "net_spin_μB": 2, "structure_in_HSE06": "One Y lies on a 4-fold site of Al, with 6 N at 2.14 to 2.64 Å. One N lies 0.65 Å from a 4-fold site of N, with 1 N at 1.25 Å, 2 Al at 1.88 to 1.96 Å and 1 Y at 2.38 Å. Those two atoms are 2.38 Å apart. Of the host's other atoms, these have drawn apart: Al–N from 1.89 to 2.75 Å.", "relaxation_energy_eV": {"HSE06": 1.37, "DD-r²SCAN": 1.45, "HISS": 1.56, "r²SCAN": 0.79}, "phonon_energy_meV": {"HSE06": 48, "DD-r²SCAN": 56, "HISS": 61, "r²SCAN": 46}, "Huang_Rhys_factor": {"HSE06": 26.0, "DD-r²SCAN": 24.0, "HISS": 24.0, "r²SCAN": 14.0}}], "electron_capture": {"reaction": "Y_Al–N_i(+2) + e⁻ → Y_Al–N_i(+1)", "centre": "attractive", "energy_released_eV": {"HSE06": 5.24, "DD-r²SCAN": 6.0, "HISS": 5.98, "r²SCAN": 5.07}, "barrier_rests_on_an_extended_curve_in": "HSE06", "barrier_on_the_curves_eV": {"HSE06": "over 2.5", "DD-r²SCAN": "not found, as the level stops moving", "HISS": "not found, as the level stops moving", "r²SCAN": "not found, as the level stops moving"}, "Marcus's_barrier_eV": {"HSE06": "over 2.5", "DD-r²SCAN": "over 2.5", "HISS": "over 2.5", "r²SCAN": "over 2.5"}, "emitted_light_eV": {"HSE06": 3.87, "DD-r²SCAN": 4.55, "HISS": 4.42, "r²SCAN": 4.28}, "its_width_at_0_K_eV": {"HSE06": 0.62, "DD-r²SCAN": 0.56, "HISS": 0.52, "r²SCAN": 0.4}, "doubts_on_the_cross_section": "In HSE06 the capture releases over three times its relaxation energy, where one vibration gives far too little, and other routes usually take over. An attractive centre often captures much faster through its hydrogen-like states.", "direct_multiphonon_cross_section_at_300_K_cm²": {"HSE06": "under 1e-24"}, "in_HSE06": {"coupling_eV_per_u½Å": 0.042, "coupling_taken_at": "Y_Al–N_i(+2)", "Sommerfeld_factor_at_300_K": 22.0}}, "hole_capture": {"reaction": "Y_Al–N_i(+1) + h⁺ → Y_Al–N_i(+2)", "centre": "repulsive", "energy_released_eV": {"HSE06": 0.36, "DD-r²SCAN": 0.65, "HISS": 0.64, "r²SCAN": -0.16}, "barrier_rests_on_an_extended_curve_in": "DD-r²SCAN", "barrier_on_the_curves_eV": {"DD-r²SCAN": 0.04, "HISS": 0.08}, "Marcus's_barrier_eV": {"HSE06": 0.14, "DD-r²SCAN": 0.06, "HISS": 0.09, "r²SCAN": 0.26}, "absorbed_light_that_frees_the_carrier_eV": {"HSE06": 1.73, "DD-r²SCAN": 2.1, "HISS": 2.2, "r²SCAN": 0.63}, "direct_multiphonon_cross_section_at_300_K_cm²": {"HSE06": 3.5e-20, "DD-r²SCAN": 8.8e-19, "HISS": 2.8e-19}, "its_range_among_the_hybrids_in_decades": 1.4, "in_HSE06": {"coupling_eV_per_u½Å": 0.013, "coupling_taken_at": "Y_Al–N_i(+2)", "Sommerfeld_factor_at_300_K": 0.0011, "coefficient_at_300_K_cm³_per_s": 3.2e-13, "cross_section_cm²": {"150 K": 1.1e-21, "450 K": 2.1e-19}, "its_activation_energy_near_300_K_eV": 0.13}}, "agreement_between_methods": {"the_level_lies": {"in the gap's lower half": "HSE06, DD-r²SCAN and HISS", "outside the gap": "r²SCAN"}, "the_electron's_capture_is": {"inverted": "HSE06, DD-r²SCAN, HISS and r²SCAN"}, "the_hole's_capture_is": {"not inverted": "HSE06, DD-r²SCAN, HISS and r²SCAN"}, "range_of_λ_among_the_hybrids_as_percent_of_its_mean": 16}, "atoms_in_HSE06": {"orbital_that_takes_the_carrier": "By Löwdin's projections at x = 0.5 and one k-point, which can make like atoms differ, it has 40% on N1 (mostly p) and 33% on N2 (mostly p), and 2% on the half of the atoms that is furthest from the defect.", "bonds_and_near_distances_that_change_most_Å_from_+2_to_+1": ["Al2–N2 2.362 → 1.955", "N6–Y1 2.459 → 2.642", "Al2–N1 2.445 → 2.296", "Al1–N1 1.905 → 1.814", "N1–Y1 2.389 → 2.307", "N1–N2 1.167 → 1.246"], "columns": "atom | place at x = 0, in Å from the defect's middle | move to x = 1, in Å | moments at x = 0 and 1, in μB | Bader charges likewise", "nearest_atoms": ["Y1 | -0.12 0.26 -1.16 | -0.03 -0.01 0.17 | 0.06 0.10 | 1.98 2.00", "N1 | 0.12 -0.26 1.16 | 0.03 -0.03 0.07 | 0.37 0.81 | -0.53 -0.80", "N2 | -0.39 0.78 1.17 | 0.20 0.11 0.14 | 0.36 0.62 | -0.56 -0.97", "Al1 | -0.09 -1.99 1.94 | -0.02 0.03 -0.03 | 0.03 0.07 | 2.48 2.48", "N3 | 1.70 1.33 -1.40 | -0.04 -0.01 0.02 | 0.00 0.00 | -2.33 -2.34", "N4 | -1.95 1.33 -1.38 | 0.00 0.00 -0.01 | 0.01 0.01 | -2.32 -2.34", "N5 | -0.13 -1.86 -1.38 | -0.01 0.00 -0.01 | 0.01 0.02 | -2.32 -2.34", "Al2 | 1.77 1.37 1.93 | -0.15 -0.02 -0.05 | 0.01 0.05 | 2.46 2.48", "N6 | -0.14 0.26 -3.62 | -0.01 0.00 -0.01 | 0.00 0.00 | -2.43 -2.45", "N7 | 1.42 3.00 1.20 | 0.04 0.06 0.00 | 0.01 0.03 | -2.45 -2.47"]}, "curves_in_HSE06": {"columns": "x | Q in u½Å | the cell's energy in eV above its own minimum, of Y_Al–N_i(+2) | of Y_Al–N_i(+1). Brackets mark a point that the curve leaves out, as one charge's electrons are changing their state there or before it, and a dash one that wasn't obtained.", "points": ["-1.87 | -4.49 | 2.615 | (6.499)", "-1.37 | -3.29 | 1.401 | 4.826", "-0.89 | -2.14 | 0.597 | 3.394", "-0.43 | -1.03 | 0.139 | 2.152", "0.00 | 0.00 | 0.000 | 1.171", "0.25 | 0.60 | 0.047 | 0.703", "0.50 | 1.20 | 0.188 | 0.335", "0.75 | 1.80 | 0.424 | 0.090", "1.00 | 2.39 | (0.740) | 0.000", "1.32 | 3.16 | (1.107) | 0.178", "1.57 | 3.76 | – | 0.640", "1.81 | 4.34 | – | 1.448", "2.04 | 4.87 | – | 2.660"]}, "host_crystal": {"primitive_cell_Å": ["3.1071 0.0000 0.0000", "-1.5536 2.6908 0.0000", "0.0000 0.0000 4.9789"], "supercell_matrix": [[-4, 0, 0], [1, -2, 2], [2, 5, 0]], "nearest_image_Å": 12.4, "means_over_directions_in_r²SCAN": {"optical_permittivity": 4.24, "static_permittivity": 8.23, "mean_longitudinal_optical_phonon_meV": 113}, "masses_of_one_band_and_valley_in_HSE06": {"electron": {"density_of_states": 0.3, "harmonic_mean": 0.3}, "hole": {"density_of_states": 1.6, "harmonic_mean": 0.64}}}, "notes_on_the_results": {"notes_with_values_in_HSE06_unless_they_name_another_method": ["This Y_Al–N_i(+2) lies 0.30 eV above the lowest that was found at that charge, and so is metastable. The level between the two charges' lowest states is at 0.66 eV from the valence band's edge.", "In HSE06 and DD-r²SCAN the carrier changes its orbital on the defect between the minima. The curves keep to one orbital, so barriers beyond that change are less sure.", "In DD-r²SCAN, HISS and r²SCAN the level stops moving along the line before it reaches the conduction band. An excited state, which an extended curve may follow, or other motions could still take it there, so this doesn't show that electrons are captured slowly.", "In r²SCAN an atom ended over 0.25 Å from its start, so the values are for another structure than HSE06's.", "In r²SCAN the level lies outside the gap, so one of the two charges would give up its carrier to a band."]}, "run_times": ["HSE06 relaxation and search for lower electronic states in our DFT code, 4 runs (161 atoms): 19 to 33 s each on one H100.", "HSE06 in our DFT code: both charges' relaxations, the points of both curves, and the searches for lower electronic states (161 atoms): 163 s on one H100.", "HSE06 relaxation of the perfect supercell, and band edges in the primitive cell, in our DFT code (160 atoms): 16 s on one H200.", "HSE06 electron–phonon couplings with the band edges in our DFT code (161 atoms): 102 s on one H100.", "DD-r²SCAN in our DFT code: both charges' relaxations, the points of both curves, and the searches for lower electronic states (161 atoms): 200 s on one H100.", "DD-r²SCAN relaxation of the perfect supercell, and band edges in the primitive cell, in our DFT code (160 atoms): 17 s on one H200.", "HISS in our DFT code: both charges' relaxations, the points of both curves, and the searches for lower electronic states (161 atoms): 190 s on one H100.", "HISS relaxation of the perfect supercell, and band edges in the primitive cell, in our DFT code (160 atoms): 34 s on one H200.", "r²SCAN in our DFT code: both charges' relaxations, the points of both curves, and the searches for lower electronic states (161 atoms): 956 s on 32 vCPUs (AMD EPYC 9755).", "r²SCAN relaxation of the perfect supercell, and band edges in the primitive cell, in our DFT code (160 atoms): 12 s on one H200."]}